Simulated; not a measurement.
{"formula": "Ba2Ti2O5", "space_group": "Pmmm", "property": "a calculation that gave no result", "of": {"calculation": "magnetocrystalline anisotropy", "settings": {"functional": "r2SCAN", "self-consistent": false}}, "method": {"name": "magnetocrystalline anisotropy, for the crystal as relaxed in r²SCAN+U (U = 1.4 eV on Ti)", "program": "dft"}, "notes": ["The remaining notes are on the crystal's structure and ground state.", "r²SCAN+U can choose the wrong magnetic order, or give one to a crystal that really has none."], "caution": "The crystal's structure or ground state is in some doubt; see the notes after the results.", "structure": {"cell": {"a": 4.008, "b": 4.04, "c": 8.001}, "sites": [["Ba", "2q", 0, 0, 0.2426], ["Ti", "1f", 0.5, 0.5, 0], ["Ti", "1h", 0.5, 0.5, 0.5], ["O", "1b", 0.5, 0, 0], ["O", "1e", 0, 0.5, 0], ["O", "1g", 0, 0.5, 0.5], ["O", "2t", 0.5, 0.5, 0.2534]], "relaxed_in": "r²SCAN+U (U = 1.4 eV on Ti)", "starting_structure": "a calculated one from the Open Quantum Materials Database"}, "ground_state": {"method": "r²SCAN+U", "program": "dft", "energy_above_hull_meV_per_atom": 34, "magnetic_order": "ferromagnetic", "kind_of_order_is_decided_in_this_method": false}, "notes_on_the_results": {"notes": ["The anisotropy is not settled, since the spins' response to spin–orbit coupling could not be solved.", "The remaining notes are on the crystal's structure and ground state.", "The lowest calculated mixture of competing phases rests on the fitted energy of Ti, with which that metal's compounds are usually off by 0.1 eV for each of its atoms, and seldom by over 0.3. Alloys and other metal-rich compounds of Ti are left out in r²SCAN+U, and one of them might lower the mixture.", "The magnetic order is undecided, since the lowest states are too close to rank with confidence.", "The crystal comes out as a metal with its U, which suits insulators: a U favours moments, and an order of charges or orbitals that would open a gap can be missed."]}, "run_times": {"this_calculation": ["r²SCAN single point with force-theorem magnetic anisotropy (9 atoms, 405 k-points, spin-polarised): 32 s on 16 vCPUs (AMD EPYC).", "pymatgen, Ewald sums of magnetic dipoles: 1 s on 4 vCPUs (AMD EPYC).", "r²SCAN single point with force-theorem magnetic anisotropy, stopped by an error (9 atoms, 405 k-points, 3,240-point k-mesh for the non-self-consistent bands, spin-polarised): 82 s on 16 vCPUs (AMD EPYC).", "Together these used 30 vCPU-minutes."]}}